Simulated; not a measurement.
{"property": "core-level binding energies and their shifts (XPS)", "surface": "bare Co(0001)", "species": "What this step leaves on the surface.", "step": "Dissociative adsorption, on bare Co(0001): GeH₄ dissociates at its bond to H", "equation": "GeH₄ → GeH₃* + H*", "notation": "A star marks what is bound to the surface.", "molecules": ["GeH₄, germane"], "structure_from": "r²SCAN+rVV10 in our DFT code relaxed it, after a search with a learned potential. In that functional the step's energy is -1.96 eV, where a negative one is downhill. That doesn't show that the step occurs, and the product may have lower forms.", "series": ["Core levels after a step on several surfaces: GeH₄ dissociates at its bond to H, changing the surface", "Core levels after a step on bare Co(0001): MH₄ dissociates at its bond to H, changing the central atom M"], "slab": "The slab was cut from the bulk crystal, with 4 atomic layers. The lowest 2 are held at the bulk's places. Here its cell has 64 Co, Ge and 4 H in all, on 0.84 nm², which makes 1.19 of the added species per nm².", "definition": "A binding energy is the energy that takes one electron out of that atom's core shell, with the other electrons relaxed and the nuclei held, as in the main line of an X-ray photoelectron spectrum (XPS). It counts from the Fermi level. For a shift from a gas, the clean face's work function is added. A shift is this line less the other, so that a positive one is a higher binding energy. Its initial-state part is the change in the depth of the shell's Kohn–Sham level without a hole, and its final-state part is the rest, which is negative where the hole is better screened. Satellites, multiplets and vibrations are left out.", "method": "Plane-wave PAW DFT in VASP 6.6.1, in r²SCAN, RPBE and PBEsol, all on that one structure, with a cutoff of 450 eV, real-space projectors, Gaussian smearing of 0.15 eV, a shifted 3×3 mesh, and the Coulomb kernel cut off across the vacuum. The PAW files are Co, Ge_d and H. Each energy is the difference of two self-consistent total energies, with and without the hole (ΔSCF). The hole is spherical and has no spin, and the rest of the core is frozen. The runs are spin-polarised, with a free moment. The electron goes to the Fermi level. Our own classical correction, for a charge and its mirror image with the calculated dipole, takes out the repulsion of the hole's periodic images. Ge's 3d shell is in the valence, so a hole in its 3p shell stands in for one in 3d. Charges are Bader's, from critic2, and count the hole's own. They're only a rough guide to a shift, since a hole makes its atom's basin swell, and the border between two atoms of one element moves easily. So a species' gain of Bader electrons overstates what the hole draws from the slab, most of all where its atom is bonded to the surface. A bond here is a distance within about 0.4 Å of the sum of two covalent radii.", "scale": "The calculation gives only differences, so each functional is made to match one measured line of each element, which no shift depends on: Ge 3d5/2 at 36.85 eV in GeH4 gas (our estimate from the unresolved doublet's 36.9 eV in Perry and Jolly, 1973, on a later calibration); Co 2p3/2 at 778.06 eV from the Fermi level in CoTe₂ (as given by Shelke et al., 2025).", "known_errors": "Our lab check was on faces of metals, clean and with atoms or small molecules. r²SCAN missed 19 measured shifts of the substrate's own top atoms by 0.07 eV on average, or 20% of their mean size (RPBE by 0.06 eV and PBEsol by 0.06 eV), and by 0.1 at most, and had the right sign in 15 of the 15 of 0.2 eV or more. It missed 34 binding energies by 0.20 eV on average, or 0.05% (RPBE by 0.26 eV and PBEsol by 0.27 eV), and by 0.7 at most. In a change of those from one species or surface to another it missed by 0.29 eV, or 23% of the changes' mean size. That met our own marks. It had no case like this one, with such a species on this sort of substrate, so these values' errors may be larger. The scale of Co is set in a metallic crystal, and carries over to other materials less well. On such scales r²SCAN's binding energies of gases were off from measurements by -0.1 to +0.1 eV for Sn, -1.2 to -0.3 eV for Ti, -1.1 to -0.3 eV for Cr, +0.3 to +0.4 eV for Fe and +0.2 to +0.9 eV for Co (at most 0.3%), and no other element was tested. A distance between such a line and another element's has that error too, and shifts between like compounds should be surer. On the molecules by which we chose the PAW files, r²SCAN's shifts differed on average from those of all-electron PySCF, whose whole core relaxes, by 0.04 eV for Ge (1%; 5 molecules; 0.10 eV in the final-state part alone) and 0.04 eV for Co (5%; 2 molecules; 0.17 eV in the final-state part alone). In tests on Al, Cu or Ru, a line moved by 0.02 eV on average and 0.07 at most with the holes twice as far apart, at the same coverage (6 holes, in PBEsol); by 0.01 eV on average and 0.02 at most with a finer k-mesh (6 holes, in PBEsol); by 0.04 eV on average and 0.14 at most with a cutoff of 600 eV and exact projectors (6 holes, in r²SCAN). At the top of a tall species the holes' distance moved one by 0.11 eV. No thicker slab of a metal was tested. No shift of a surface species from a free molecule was checked against measurements, and such a one also has the error of the face's vacuum level. The lines are for this coverage, and include the field of the species in the other cells. In three PBEsol tests outside metals, a quarter of the coverage moved a line by 0.14 to 0.37 eV, or 14 to 27% of the species' change to the vacuum level. A line also depends on its structure: bonds 0.02 Å shorter moved one molecule's Hf 4f by 0.22 eV.", "substrate": {"about": "Its own lines are of a hole in a supercell of 36 atoms of the bulk crystal, at the slab's calculated lattice. The scales' crystals have lattices of their own, so even a pure metal's line can differ a little from the one that sets its scale.", "binding_energy_eV": {"Co 2p3/2": {"r²SCAN": 778.42, "RPBE": 778.29, "PBEsol": 778.35}}, "clean_face's_work_function_eV": {"r²SCAN": 5.01, "RPBE": 4.78, "PBEsol": 5.1}, "work_function_with_the_species_in_r²SCAN_eV": 4.47}, "lines": [{"line": "Ge 3d5/2", "atom": "Ge1", "which_is": "Ge in GeH3, bonded to 3 H, and to 3 Co of the surface", "atoms_like_it_with_itself": 1, "bond_lengths_ang": {"H": [1.53, 1.55, 1.78], "surface Co": [2.36, 2.42, 2.61]}, "height_over_the_clean_face's_outermost_heavy_atom_ang": 2.1, "binding_energy_eV": {"r²SCAN": 29.13, "RPBE": 29.26, "PBEsol": 29.22}, "shifts": [{"from": "free GeH4's Ge bonded to 4 H", "eV": {"r²SCAN": -2.7, "RPBE": -2.8, "PBEsol": -2.53}, "initial-state_part_in_r²SCAN_eV": 0.87, "final-state_part_in_r²SCAN_eV": -3.57}], "in_r²SCAN": {"bader_charge_without_and_with_the_hole_e": [0.75, 0.56], "species'_gain_of_bader_electrons_with_the_hole": 0.89, "correction_for_the_hole's_images_already_included_eV": -0.03}}, {"line": "Co 2p3/2", "atom": "Co2", "which_is": "surface Co bonded to H and 9 Co, and to Ge of the species", "atoms_like_it_with_itself": 2, "bond_lengths_ang": {"H": [1.63], "Co": "2.42 to 2.55", "species Ge": [2.36]}, "height_over_the_clean_face's_outermost_heavy_atom_ang": 0.1, "doubt": "The atom has a moment, so its measured line is split by the hole's spin, and this is only about the mean of those parts.", "binding_energy_eV": {"r²SCAN": 778.4, "RPBE": 778.28, "PBEsol": 778.32}, "shifts": [{"from": "the substrate's own line", "eV": {"r²SCAN": -0.02, "RPBE": -0.01, "PBEsol": -0.03}, "initial-state_part_in_r²SCAN_eV": -0.18, "final-state_part_in_r²SCAN_eV": 0.16}], "in_r²SCAN": {"bader_charge_without_and_with_the_hole_e": [-0.05, -0.12], "moment_without_and_with_the_hole_muB": [1.49, 0.35], "correction_for_the_hole's_images_already_included_eV": 0.0}}, {"line": "Co 2p3/2", "atom": "Co3", "which_is": "surface Co bonded to H and 9 Co", "atoms_like_it_with_itself": 2, "bond_lengths_ang": {"H": [1.74], "Co": "2.41 to 2.47"}, "height_over_the_clean_face's_outermost_heavy_atom_ang": 0.0, "doubt": "The atom has a moment, so its measured line is split by the hole's spin, and this is only about the mean of those parts.", "binding_energy_eV": {"r²SCAN": 778.35, "RPBE": 778.18, "PBEsol": 778.22}, "shifts": [{"from": "the substrate's own line", "eV": {"r²SCAN": -0.07, "RPBE": -0.11, "PBEsol": -0.13}, "initial-state_part_in_r²SCAN_eV": -0.09, "final-state_part_in_r²SCAN_eV": 0.02}], "in_r²SCAN": {"bader_charge_without_and_with_the_hole_e": [0.06, -0.05], "moment_without_and_with_the_hole_muB": [1.8, 0.47], "correction_for_the_hole's_images_already_included_eV": 0.0}}, {"line": "Co 2p3/2", "atom": "Co4", "which_is": "surface Co bonded to 9 Co, and to Ge of the species", "atoms_like_it_with_itself": 1, "bond_lengths_ang": {"Co": "2.39 to 2.55", "species Ge": [2.61]}, "height_over_the_clean_face's_outermost_heavy_atom_ang": 0.0, "doubt": "The atom has a moment, so its measured line is split by the hole's spin, and this is only about the mean of those parts.", "binding_energy_eV": {"r²SCAN": 778.32, "RPBE": 778.13, "PBEsol": 778.18}, "shifts": [{"from": "the substrate's own line", "eV": {"r²SCAN": -0.09, "RPBE": -0.16, "PBEsol": -0.17}, "initial-state_part_in_r²SCAN_eV": -0.09, "final-state_part_in_r²SCAN_eV": 0.0}], "in_r²SCAN": {"bader_charge_without_and_with_the_hole_e": [0.02, -0.08], "moment_without_and_with_the_hole_muB": [1.85, 0.5], "correction_for_the_hole's_images_already_included_eV": 0.0}}], "agreement_of_the_functionals": {"shifts_whose_sign_they_agree_on": 1, "shifts_whose_sign_they_disagree_on": 0, "other_shifts_within_0.1_eV_of_zero_in_one_or_more": 3, "their_mean_span": "0.11 eV, or 15% of the shifts' mean size"}, "clean_face's_top_atoms'_binding_energies_in_r²SCAN_eV": ["Co bonded to 9 Co, 0.0 Å deep: 778.28", "Co bonded to 12 Co, 1.9 Å deep: 778.47"], "structure": {"about": "In Å, with z along the outward normal. The atoms with lines are numbered, and the rest of the species and the slab's nearest atoms follow.", "cell_ang": [[9.853, 0.0, 0.0], [-4.927, 8.533, 0.0], [0.0, 0.0, 20.0]], "atoms": ["Ge1 0.00 0.00 0.00", "Co2 0.14 1.30 -1.96", "Co3 6.29 -0.90 -2.03", "Co4 1.36 -0.93 -2.02", "H 1.31 -0.41 0.70", "H -1.03 0.19 1.12", "H 0.38 1.69 -0.39", "H 7.51 -1.62 -1.02", "Co 1.36 -2.31 -3.97", "Co 0.12 -0.17 -3.93", "Co 7.53 -0.19 -3.97", "Co 6.29 -2.32 -3.98", "Co 5.06 -0.19 -3.98", "Co -1.09 -0.93 -1.95", "Co 1.37 3.38 -2.05", "Co 1.36 1.94 -3.97", "Co 2.59 -0.19 -3.98", "Co -1.11 3.38 -2.06", "Co 2.60 -3.04 -2.07", "Co -1.09 1.94 -3.98", "Co 0.14 -3.05 -2.04", "Co 5.06 1.22 -2.06", "Co 7.52 1.24 -2.08", "Co 3.83 -0.90 -2.07", "Co 5.05 -3.03 -2.06", "Co 7.52 -3.04 -2.03", "Co 2.62 1.23 -2.07", "Co -1.10 -2.31 -3.96", "Co 0.13 4.08 -3.98", "Co 3.83 -2.32 -3.99", "Co 6.29 1.94 -3.98"]}, "run_times": ["the ground state of a slab in VASP, in PBEsol and then RPBE and then r²SCAN (69 atoms): 4,359 s on 16 vCPUs (AMD EPYC).", "a core hole of a slab in VASP, in PBEsol and then RPBE and then r²SCAN, 4 runs (69 atoms): 4,773 to 6,364 s each on 16 vCPUs (AMD EPYC)."]}